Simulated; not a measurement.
{"formula": "SrIrZn", "space_group": "Imma", "property": "orbital make-up of the electronic states", "method": {"name": "r²SCAN, with Löwdin's projections of the states", "program": "our DFT code", "known_error": "In our tests on 61 crystals, our DFT code and VASP agreed within 0.05 eV on a centre and 1 point on a share nine times in ten, but another choice of orbitals often changes a share by 10 to 60% of itself, and typically moves a centre by 0.1 eV, or by 0.3 for an early metal's d and 0.7 for a metal's p."}, "notes": ["Our DFT code projects the states on free atoms' orbitals, made orthogonal by Löwdin's method, and our own script averages over energy, so counts and shares are approximate.", "A shell's centre is the mean energy of the middle 80% of its filled states, over all its element's atoms, and its marks are the means around their 10% and 90% points. Its count includes its share of the bonds, so a formally empty shell has one too.", "In our tests against measurement (in arXiv:1505.05245 and arXiv:2007.11150), r²SCAN put the d states of Zn and Cd 1.6 to 3.2 eV too high.", "Energies are from the Fermi level, and states are counted down to −12 eV, or −17 for Zn 3d. A shell may have gaps between its marks, so its centre is a mean and needn't be a level. Weight in a distant band can pull a mark far out, and the centre too.", "Densities of states are of both spins, and are converged to about 5%, except beside narrow peaks and in dips. Those at the Fermi level are averaged over about 0.1 eV, so beside a steep edge they take in its tail.", "The rest of the states lies in shells that aren't named, such as most elements' outer s, or in no orbital, as between the atoms. Most metals' empty p shells aren't projected on, so their neighbours' counts and shares take in part of that weight.", "The empty d shell of Sr is projected on for the shares, and not for the counts.", "The d shell of Sr is wide enough to take in part of the neighbours' states, so its weight at the Fermi level can be too high.", "These states are calculated without spin–orbit coupling, which would split Ir 5d."], "values": {"filled_shells": {"Ir 5d": {"electrons_per_atom": 8.6, "centre_eV": -2.06, "lower_mark_eV": -3.6, "upper_mark_eV": -0.6}, "Zn 3d": {"electrons_per_atom": 10.0, "centre_eV": -7.36, "lower_mark_eV": -7.7, "upper_mark_eV": -7.1}}, "states_at_the_fermi_level_per_eV_per_atom": 0.56, "mean_states_per_eV_per_atom_in_ranges_from_the_fermi_level": {"−1.5 to 0 eV": 0.64, "−0.3 to 0 eV": 0.81, "0 to 0.3 eV": 0.41, "0 to 1.5 eV": 0.48}, "shares_at_the_fermi_level_percent": {"Ir 5d": 44, "Sr 4d": 25, "Zn 3d": 1, "the rest": 30}, "states_at_the_fermi_level_per_eV_per_atom_of_its_element": {"Sr 4d": 0.41, "Ir 5d": 0.74, "Zn 3d": 0.014}}, "structure": {"cell": {"a": 5.465, "b": 5.742, "c": 7.447}, "sites": [["Sr", "4e", 0, 0.25, 0.6344], ["Ir", "4a", 0, 0, 0], ["Zn", "4c", 0.25, 0.25, 0.25]], "relaxed_in": "r²SCAN", "starting_structure": "a calculated one from the Alexandria database"}, "ground_state": {"method": "r²SCAN", "program": "our DFT code", "energy_above_hull_meV_per_atom": 76, "magnetic_order": "none"}, "notes_on_the_results": {"notes": ["Within 1.5 eV of the Fermi level the density of states, per eV and atom and averaged over about 0.1 eV, is highest (0.96) at the lower end of that range. Within 1.5 eV of the Fermi level it is lowest (0.36) at −0.85 eV.", "The remaining notes are on the crystal's structure and ground state.", "Spin–orbit coupling takes the ground state's density of states at the Fermi level from 0.56 to 0.67 per eV per atom."]}, "run_times": {"this_property": ["Our DFT code, r²SCAN single point with density of states, 2 runs (6 atoms, 9×9×9 k-mesh, 17×17×17 k-mesh for the density of states): 25 to 26 s each on 16 vCPUs (AMD EPYC).", "Of these, the runs added for the analysis of the shells (methods run: r²SCAN) used 6.9 vCPU-minutes.", "Of these, the runs added for the analysis of the Fermi level (methods run: r²SCAN) used 6.7 vCPU-minutes.", "A calculation may also rest on runs that weren't added for it."]}}